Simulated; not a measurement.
{"series": "Responses to fields and strains: ZnO with n Mg on cation sites, in a cell of 48 formula units, stress-free", "what_changes": "the number n", "about": "These values are gathered from the members' own records, and the series may have further members that aren't given here. A pair of members is compared in the methods that have both. The methods disagree on it if two put it in opposite orders, each by more than any stated margin, and it's otherwise too close to tell if one is within that margin. Signs are counted likewise. A percentage is null where the mean size is within the margin. Agreement between methods doesn't show that they're right.", "quantities": [{"quantity": "the wurtzite phase's static permittivity along c", "methods_and_checks": ["DFT, for one domain at 0 K, from structures that the learned potential PET-MAD proposed. Each functional has its own relaxations. Against measurements, the static permittivity of stress-free cells in r²SCAN+rVV10 had errors of +12 to +18% (2 values) in ZnO and its alloys."], "members": [{"member": "n = 0 (Zn48O48)", "r²SCAN+rVV10": 9.52, "r²SCAN": 9.65, "PBEsol": 10.86, "LDA": 10.11, "HSE06": 9.04}, {"member": "n = 2 (Zn46Mg2O48)", "r²SCAN+rVV10": 9.32, "r²SCAN": 9.45, "PBEsol": 10.55, "LDA": 9.84, "HSE06": 8.91}, {"member": "n = 4 (Zn44Mg4O48)", "r²SCAN+rVV10": 9.14, "r²SCAN": 9.27, "PBEsol": 10.28, "LDA": 9.6, "HSE06": 8.78}, {"member": "n = 8 (Zn40Mg8O48)", "r²SCAN+rVV10": 8.8, "r²SCAN": 8.92, "PBEsol": 9.79, "LDA": 9.17, "HSE06": 8.53}, {"member": "n = 12 (Zn36Mg12O48)", "r²SCAN+rVV10": 8.5, "r²SCAN": 8.61, "PBEsol": 9.39, "LDA": 8.81, "HSE06": 8.29}, {"member": "n = 16 (Zn32Mg16O48)", "r²SCAN+rVV10": 8.22, "r²SCAN": 8.32, "PBEsol": 9.02, "LDA": 8.49, "HSE06": 8.06}, {"member": "n = 20 (Zn28Mg20O48)", "r²SCAN+rVV10": 7.97, "r²SCAN": 8.05, "PBEsol": 8.7, "LDA": 8.21, "HSE06": 7.85}, {"member": "n = 24 (Zn24Mg24O48)", "r²SCAN+rVV10": 7.76, "r²SCAN": 7.83, "PBEsol": 8.43, "LDA": 7.97, "HSE06": 7.66}, {"member": "n = 28 (Mg28Zn20O48)", "r²SCAN+rVV10": 7.54, "r²SCAN": 7.6, "PBEsol": 8.17, "LDA": 7.75, "HSE06": 7.47}, {"member": "n = 32 (Mg32Zn16O48)", "r²SCAN+rVV10": 7.36, "r²SCAN": 7.4, "PBEsol": 7.95, "LDA": 7.56, "HSE06": 7.29}, {"member": "n = 36 (Mg36Zn12O48)", "r²SCAN+rVV10": 7.21, "r²SCAN": 7.23, "PBEsol": 7.77, "LDA": 7.42, "HSE06": 7.14}], "agreement": {"margin": 0.05, "all methods": {"on_each_member's_sign": {"agree": 11, "disagree": 0}, "on_each_pair's_order": {"agree": 55, "disagree": 0}}, "r²SCAN against r²SCAN+rVV10": {"on_each_member's_sign": {"agree": 11, "disagree": 0}, "on_each_pair's_order": {"agree": 55, "disagree": 0}, "mean_difference": 0.09, "mean_absolute_difference_as_percent_of_the_mean_size": 1.1, "mean_absolute_difference_in_changes_between_members_as_percent_of_their_mean_size": 4.7}, "PBEsol against r²SCAN+rVV10": {"on_each_member's_sign": {"agree": 11, "disagree": 0}, "on_each_pair's_order": {"agree": 55, "disagree": 0}, "mean_difference": 0.87, "mean_absolute_difference_as_percent_of_the_mean_size": 10.5, "mean_absolute_difference_in_changes_between_members_as_percent_of_their_mean_size": 32.8}, "LDA against r²SCAN+rVV10": {"on_each_member's_sign": {"agree": 11, "disagree": 0}, "on_each_pair's_order": {"agree": 55, "disagree": 0}, "mean_difference": 0.326, "mean_absolute_difference_as_percent_of_the_mean_size": 3.9, "mean_absolute_difference_in_changes_between_members_as_percent_of_their_mean_size": 16.2}, "HSE06 against r²SCAN+rVV10": {"on_each_member's_sign": {"agree": 11, "disagree": 0}, "on_each_pair's_order": {"agree": 55, "disagree": 0}, "mean_difference": -0.211, "mean_absolute_difference_as_percent_of_the_mean_size": 2.5, "mean_absolute_difference_in_changes_between_members_as_percent_of_their_mean_size": 17.6}}}, {"quantity": "the wurtzite phase's e33, in C/m²", "methods_and_checks": ["DFT, for one domain at 0 K, from structures that the learned potential PET-MAD proposed. Each functional has its own relaxations. Against measurements, the constants e of stress-free cells in r²SCAN+rVV10 had errors of +9 to +43% (3 values) in ZnO and its alloys."], "members": [{"member": "n = 0 (Zn48O48)", "r²SCAN+rVV10": 1.33, "r²SCAN": 1.26, "PBEsol": 1.25, "LDA": 1.32, "HSE06": 1.16}, {"member": "n = 2 (Zn46Mg2O48)", "r²SCAN+rVV10": 1.34, "r²SCAN": 1.27, "PBEsol": 1.26, "LDA": 1.33, "HSE06": 1.18}, {"member": "n = 4 (Zn44Mg4O48)", "r²SCAN+rVV10": 1.35, "r²SCAN": 1.29, "PBEsol": 1.27, "LDA": 1.34, "HSE06": 1.2}, {"member": "n = 8 (Zn40Mg8O48)", "r²SCAN+rVV10": 1.38, "r²SCAN": 1.32, "PBEsol": 1.3, "LDA": 1.37, "HSE06": 1.23}, {"member": "n = 12 (Zn36Mg12O48)", "r²SCAN+rVV10": 1.41, "r²SCAN": 1.35, "PBEsol": 1.34, "LDA": 1.4, "HSE06": 1.27}, {"member": "n = 16 (Zn32Mg16O48)", "r²SCAN+rVV10": 1.45, "r²SCAN": 1.39, "PBEsol": 1.38, "LDA": 1.45, "HSE06": 1.31}, {"member": "n = 20 (Zn28Mg20O48)", "r²SCAN+rVV10": 1.5, "r²SCAN": 1.43, "PBEsol": 1.43, "LDA": 1.5, "HSE06": 1.36}, {"member": "n = 24 (Zn24Mg24O48)", "r²SCAN+rVV10": 1.54, "r²SCAN": 1.48, "PBEsol": 1.48, "LDA": 1.56, "HSE06": 1.41}, {"member": "n = 28 (Mg28Zn20O48)", "r²SCAN+rVV10": 1.6, "r²SCAN": 1.53, "PBEsol": 1.54, "LDA": 1.63, "HSE06": 1.47}, {"member": "n = 32 (Mg32Zn16O48)", "r²SCAN+rVV10": 1.66, "r²SCAN": 1.59, "PBEsol": 1.61, "LDA": 1.7, "HSE06": 1.53}, {"member": "n = 36 (Mg36Zn12O48)", "r²SCAN+rVV10": 1.74, "r²SCAN": 1.66, "PBEsol": 1.7, "LDA": 1.79, "HSE06": 1.6}], "agreement": {"margin": 0.015, "all methods": {"on_each_member's_sign": {"agree": 11, "disagree": 0}, "on_each_pair's_order": {"agree": 53, "disagree": 0, "too_close_to_tell": 2}}, "r²SCAN against r²SCAN+rVV10": {"on_each_member's_sign": {"agree": 11, "disagree": 0}, "on_each_pair's_order": {"agree": 53, "disagree": 0, "too_close_to_tell": 2}, "mean_difference": -0.0664, "mean_absolute_difference_as_percent_of_the_mean_size": 4.5, "mean_absolute_difference_in_changes_between_members_as_percent_of_their_mean_size": 4.5}, "PBEsol against r²SCAN+rVV10": {"on_each_member's_sign": {"agree": 11, "disagree": 0}, "on_each_pair's_order": {"agree": 53, "disagree": 0, "too_close_to_tell": 2}, "mean_difference": -0.0673, "mean_absolute_difference_as_percent_of_the_mean_size": 4.5, "mean_absolute_difference_in_changes_between_members_as_percent_of_their_mean_size": 9.4}, "LDA against r²SCAN+rVV10": {"on_each_member's_sign": {"agree": 11, "disagree": 0}, "on_each_pair's_order": {"agree": 53, "disagree": 0, "too_close_to_tell": 2}, "mean_difference": 0.00818, "mean_absolute_difference_as_percent_of_the_mean_size": 1.2, "mean_absolute_difference_in_changes_between_members_as_percent_of_their_mean_size": 15.4}, "HSE06 against r²SCAN+rVV10": {"on_each_member's_sign": {"agree": 11, "disagree": 0}, "on_each_pair's_order": {"agree": 53, "disagree": 0, "too_close_to_tell": 2}, "mean_difference": -0.144, "mean_absolute_difference_as_percent_of_the_mean_size": 9.7, "mean_absolute_difference_in_changes_between_members_as_percent_of_their_mean_size": 8.9}}}, {"quantity": "the wurtzite phase's d33 with its plane clamped, in pm/V", "methods_and_checks": ["DFT, for one domain at 0 K, from structures that the learned potential PET-MAD proposed. Each functional has its own relaxations. Against measurements, the constants d of stress-free cells in r²SCAN+rVV10 had errors of +71 to +122% (2 values) in ZnO and its alloys."], "members": [{"member": "n = 0 (Zn48O48)", "r²SCAN+rVV10": 5.95, "r²SCAN": 5.71, "PBEsol": 5.75, "LDA": 5.51, "HSE06": 5.3}, {"member": "n = 2 (Zn46Mg2O48)", "r²SCAN+rVV10": 6.07, "r²SCAN": 5.83, "PBEsol": 5.89, "LDA": 5.65, "HSE06": 5.44}, {"member": "n = 4 (Zn44Mg4O48)", "r²SCAN+rVV10": 6.22, "r²SCAN": 5.97, "PBEsol": 6.04, "LDA": 5.79, "HSE06": 5.58}, {"member": "n = 8 (Zn40Mg8O48)", "r²SCAN+rVV10": 6.54, "r²SCAN": 6.28, "PBEsol": 6.38, "LDA": 6.13, "HSE06": 5.89}, {"member": "n = 12 (Zn36Mg12O48)", "r²SCAN+rVV10": 6.9, "r²SCAN": 6.63, "PBEsol": 6.79, "LDA": 6.53, "HSE06": 6.24}, {"member": "n = 16 (Zn32Mg16O48)", "r²SCAN+rVV10": 7.35, "r²SCAN": 7.04, "PBEsol": 7.26, "LDA": 7.02, "HSE06": 6.65}, {"member": "n = 20 (Zn28Mg20O48)", "r²SCAN+rVV10": 7.9, "r²SCAN": 7.53, "PBEsol": 7.85, "LDA": 7.62, "HSE06": 7.13}, {"member": "n = 24 (Zn24Mg24O48)", "r²SCAN+rVV10": 8.5, "r²SCAN": 8.06, "PBEsol": 8.5, "LDA": 8.3, "HSE06": 7.64}, {"member": "n = 28 (Mg28Zn20O48)", "r²SCAN+rVV10": 9.23, "r²SCAN": 8.73, "PBEsol": 9.31, "LDA": 9.2, "HSE06": 8.26}, {"member": "n = 32 (Mg32Zn16O48)", "r²SCAN+rVV10": 10.13, "r²SCAN": 9.5, "PBEsol": 10.29, "LDA": 10.21, "HSE06": 8.97}, {"member": "n = 36 (Mg36Zn12O48)", "r²SCAN+rVV10": 11.36, "r²SCAN": 10.55, "PBEsol": 11.61, "LDA": 11.64, "HSE06": 9.88}], "agreement": {"margin": 0.05, "all methods": {"on_each_member's_sign": {"agree": 11, "disagree": 0}, "on_each_pair's_order": {"agree": 55, "disagree": 0}}, "r²SCAN against r²SCAN+rVV10": {"on_each_member's_sign": {"agree": 11, "disagree": 0}, "on_each_pair's_order": {"agree": 55, "disagree": 0}, "mean_difference": -0.393, "mean_absolute_difference_as_percent_of_the_mean_size": 5.0, "mean_absolute_difference_in_changes_between_members_as_percent_of_their_mean_size": 9.8}, "PBEsol against r²SCAN+rVV10": {"on_each_member's_sign": {"agree": 11, "disagree": 0}, "on_each_pair's_order": {"agree": 55, "disagree": 0}, "mean_difference": -0.0436, "mean_absolute_difference_as_percent_of_the_mean_size": 1.7, "mean_absolute_difference_in_changes_between_members_as_percent_of_their_mean_size": 8.3}, "LDA against r²SCAN+rVV10": {"on_each_member's_sign": {"agree": 11, "disagree": 0}, "on_each_pair's_order": {"agree": 55, "disagree": 0}, "mean_difference": -0.232, "mean_absolute_difference_as_percent_of_the_mean_size": 3.8, "mean_absolute_difference_in_changes_between_members_as_percent_of_their_mean_size": 12.8}, "HSE06 against r²SCAN+rVV10": {"on_each_member's_sign": {"agree": 11, "disagree": 0}, "on_each_pair's_order": {"agree": 55, "disagree": 0}, "mean_difference": -0.834, "mean_absolute_difference_as_percent_of_the_mean_size": 10.6, "mean_absolute_difference_in_changes_between_members_as_percent_of_their_mean_size": 13.7}}}, {"quantity": "the wurtzite phase's thickness coupling kt², in %", "methods_and_checks": ["DFT, for one domain at 0 K, from structures that the learned potential PET-MAD proposed. Each functional has its own relaxations. This quantity wasn't checked against measurements in ZnO."], "members": [{"member": "n = 0 (Zn48O48)", "r²SCAN+rVV10": 8.6, "r²SCAN": 7.8, "PBEsol": 6.9, "LDA": 7.5, "HSE06": 7.1}, {"member": "n = 2 (Zn46Mg2O48)", "r²SCAN+rVV10": 9.0, "r²SCAN": 8.2, "PBEsol": 7.4, "LDA": 7.9, "HSE06": 7.5}, {"member": "n = 4 (Zn44Mg4O48)", "r²SCAN+rVV10": 9.4, "r²SCAN": 8.6, "PBEsol": 7.8, "LDA": 8.4, "HSE06": 7.9}, {"member": "n = 8 (Zn40Mg8O48)", "r²SCAN+rVV10": 10.4, "r²SCAN": 9.5, "PBEsol": 8.7, "LDA": 9.4, "HSE06": 8.8}, {"member": "n = 12 (Zn36Mg12O48)", "r²SCAN+rVV10": 11.4, "r²SCAN": 10.5, "PBEsol": 9.9, "LDA": 10.5, "HSE06": 9.7}, {"member": "n = 16 (Zn32Mg16O48)", "r²SCAN+rVV10": 12.8, "r²SCAN": 11.7, "PBEsol": 11.2, "LDA": 11.9, "HSE06": 10.9}, {"member": "n = 20 (Zn28Mg20O48)", "r²SCAN+rVV10": 14.3, "r²SCAN": 13.2, "PBEsol": 12.7, "LDA": 13.6, "HSE06": 12.3}, {"member": "n = 24 (Zn24Mg24O48)", "r²SCAN+rVV10": 16.0, "r²SCAN": 14.7, "PBEsol": 14.4, "LDA": 15.5, "HSE06": 13.7}, {"member": "n = 28 (Mg28Zn20O48)", "r²SCAN+rVV10": 18.1, "r²SCAN": 16.6, "PBEsol": 16.6, "LDA": 17.9, "HSE06": 15.5}, {"member": "n = 32 (Mg32Zn16O48)", "r²SCAN+rVV10": 20.5, "r²SCAN": 18.7, "PBEsol": 19.1, "LDA": 20.6, "HSE06": 17.5}, {"member": "n = 36 (Mg36Zn12O48)", "r²SCAN+rVV10": 23.7, "r²SCAN": 21.5, "PBEsol": 22.3, "LDA": 24.1, "HSE06": 20.0}], "agreement": {"margin": 0.15, "all methods": {"on_each_member's_sign": {"agree": 11, "disagree": 0}, "on_each_pair's_order": {"agree": 55, "disagree": 0}}, "r²SCAN against r²SCAN+rVV10": {"on_each_member's_sign": {"agree": 11, "disagree": 0}, "on_each_pair's_order": {"agree": 55, "disagree": 0}, "mean_difference": -1.2, "mean_absolute_difference_as_percent_of_the_mean_size": 8.6, "mean_absolute_difference_in_changes_between_members_as_percent_of_their_mean_size": 8.7}, "PBEsol against r²SCAN+rVV10": {"on_each_member's_sign": {"agree": 11, "disagree": 0}, "on_each_pair's_order": {"agree": 55, "disagree": 0}, "mean_difference": -1.56, "mean_absolute_difference_as_percent_of_the_mean_size": 11.2, "mean_absolute_difference_in_changes_between_members_as_percent_of_their_mean_size": 2.0}, "LDA against r²SCAN+rVV10": {"on_each_member's_sign": {"agree": 11, "disagree": 0}, "on_each_pair's_order": {"agree": 55, "disagree": 0}, "mean_difference": -0.627, "mean_absolute_difference_as_percent_of_the_mean_size": 5.1, "mean_absolute_difference_in_changes_between_members_as_percent_of_their_mean_size": 9.8}, "HSE06 against r²SCAN+rVV10": {"on_each_member's_sign": {"agree": 11, "disagree": 0}, "on_each_pair's_order": {"agree": 55, "disagree": 0}, "mean_difference": -2.12, "mean_absolute_difference_as_percent_of_the_mean_size": 15.1, "mean_absolute_difference_in_changes_between_members_as_percent_of_their_mean_size": 13.6}}}, {"quantity": "the wurtzite phase's C33, in GPa", "methods_and_checks": ["DFT, for one domain at 0 K, from structures that the learned potential PET-MAD proposed. Each functional has its own relaxations. Against measurements, the stiffness of stress-free cells in r²SCAN+rVV10 had errors of −19 to +14% (5 values) in ZnO and its alloys."], "members": [{"member": "n = 0 (Zn48O48)", "r²SCAN+rVV10": 223.0, "r²SCAN": 221.0, "PBEsol": 217.0, "LDA": 239.0, "HSE06": 219.0}, {"member": "n = 2 (Zn46Mg2O48)", "r²SCAN+rVV10": 220.0, "r²SCAN": 218.0, "PBEsol": 214.0, "LDA": 235.0, "HSE06": 217.0}, {"member": "n = 4 (Zn44Mg4O48)", "r²SCAN+rVV10": 217.0, "r²SCAN": 216.0, "PBEsol": 210.0, "LDA": 231.0, "HSE06": 214.0}, {"member": "n = 8 (Zn40Mg8O48)", "r²SCAN+rVV10": 211.0, "r²SCAN": 210.0, "PBEsol": 204.0, "LDA": 223.0, "HSE06": 209.0}, {"member": "n = 12 (Zn36Mg12O48)", "r²SCAN+rVV10": 204.0, "r²SCAN": 203.0, "PBEsol": 197.0, "LDA": 215.0, "HSE06": 204.0}, {"member": "n = 16 (Zn32Mg16O48)", "r²SCAN+rVV10": 197.0, "r²SCAN": 197.0, "PBEsol": 190.0, "LDA": 206.0, "HSE06": 198.0}, {"member": "n = 20 (Zn28Mg20O48)", "r²SCAN+rVV10": 189.0, "r²SCAN": 190.0, "PBEsol": 182.0, "LDA": 197.0, "HSE06": 191.0}, {"member": "n = 24 (Zn24Mg24O48)", "r²SCAN+rVV10": 182.0, "r²SCAN": 183.0, "PBEsol": 174.0, "LDA": 188.0, "HSE06": 185.0}, {"member": "n = 28 (Mg28Zn20O48)", "r²SCAN+rVV10": 173.0, "r²SCAN": 175.0, "PBEsol": 166.0, "LDA": 177.0, "HSE06": 178.0}, {"member": "n = 32 (Mg32Zn16O48)", "r²SCAN+rVV10": 164.0, "r²SCAN": 167.0, "PBEsol": 157.0, "LDA": 166.0, "HSE06": 171.0}, {"member": "n = 36 (Mg36Zn12O48)", "r²SCAN+rVV10": 154.0, "r²SCAN": 158.0, "PBEsol": 146.0, "LDA": 154.0, "HSE06": 162.0}], "agreement": {"margin": 1.5, "all methods": {"on_each_member's_sign": {"agree": 11, "disagree": 0}, "on_each_pair's_order": {"agree": 55, "disagree": 0}}, "r²SCAN against r²SCAN+rVV10": {"on_each_member's_sign": {"agree": 11, "disagree": 0}, "on_each_pair's_order": {"agree": 55, "disagree": 0}, "mean_difference": 0.364, "mean_absolute_difference_as_percent_of_the_mean_size": 0.8, "mean_absolute_difference_in_changes_between_members_as_percent_of_their_mean_size": 8.4}, "PBEsol against r²SCAN+rVV10": {"on_each_member's_sign": {"agree": 11, "disagree": 0}, "on_each_pair's_order": {"agree": 55, "disagree": 0}, "mean_difference": -7.0, "mean_absolute_difference_as_percent_of_the_mean_size": 3.6, "mean_absolute_difference_in_changes_between_members_as_percent_of_their_mean_size": 2.3}, "LDA against r²SCAN+rVV10": {"on_each_member's_sign": {"agree": 11, "disagree": 0}, "on_each_pair's_order": {"agree": 55, "disagree": 0}, "mean_difference": 8.82, "mean_absolute_difference_as_percent_of_the_mean_size": 4.5, "mean_absolute_difference_in_changes_between_members_as_percent_of_their_mean_size": 22.9}, "HSE06 against r²SCAN+rVV10": {"on_each_member's_sign": {"agree": 11, "disagree": 0}, "on_each_pair's_order": {"agree": 55, "disagree": 0}, "mean_difference": 1.27, "mean_absolute_difference_as_percent_of_the_mean_size": 1.8, "mean_absolute_difference_in_changes_between_members_as_percent_of_their_mean_size": 17.6}}}]}